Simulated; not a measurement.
{"guest": "H", "face": "Ru(0001)", "about": "H on the face and between the atoms under it. That bears on whether it gathers at the face of a growing film of Ru, or is buried in it. The face was cut from the crystal with a = 2.71, c = 4.28 Å.", "coverage": "9 H atoms in the cell, or 15.7 on each nm². One goes under the face while the others stay on their sites.", "method": "Plane-wave PAW DFT in VASP 6.6.1, with its usual datasets at 450 eV. rev-vdW-DF2 made the structures, from the proposals of the learned potential PET-MAD. RPBE, BEEF-vdW and r²SCAN+rVV10 are single points on those, with all lengths scaled to each one's own lattice. The face is an ideal one, in a small cell with no other defect, and energies are electronic unless they say otherwise. The slab is Ru54, 10.6 Å thick with its lowest 18 atoms held, in a cell of 0.57 nm² by 24.2 Å. Its k-mesh is 3×3 for structures and 4×4 shifted for energies, which are extrapolated from a Gaussian smearing of 0.2 eV, and have a dipole correction. The slab's runs have no spin, and each state was tested for a magnet from one start in rev-vdW-DF2. Against rev-vdW-DF2's, lengths are +0.9% in RPBE, +0.8% in BEEF-vdW, -0.3% in r²SCAN+rVV10. A depth is measured from the surface that a ball of radius 4 Å traces as it rolls over the film's nuclei. An atom is on the face where that is negative, shallow down to 2.15 Å, and deep from there to 4.3 Å.", "search": "PET-MAD relaxed 64 layers on the lone atom's sites, and DFT 2 of them. The layer is the lowest whose atoms all stay apart and on the face. The atom that goes under is PET-MAD's most weakly bound, among those whose removal moves no other by over 0.9 Å, if there are any. PET-MAD relaxed 377 starts of that atom, on the face and under it, and found 32 minima that leave the other atoms on their sites. DFT relaxed the lowest few of each zone. A zone's state is the lowest that ended there. Any structure in which whole planes of the film had slid was set aside, even if lower, since these values are for the unfaulted film. PET-MAD then tried 96 bands between near minima, and 48 pushes of the atom. A top is the highest saddle that DFT converged on the lowest route that was found between two states, and was followed down on both sides. A route may begin at any site on the face whose depth is less than −0.8 Å, since moves along the face are taken to be easier. A lower state or route may exist, and a hop this near the face needn't have the bulk's barrier.", "known_errors": ["Our check against measurements, mostly quoted ones, had only lone atoms in pure metals, with no halogen and only two on a lattice site. It added the interstitials' zero-point energies. For the deepest H's energy against the enthalpy of solution in the bulk, in 14 cases (H), rev-vdW-DF2 was off by a mean 0.11 eV (24% of their mean size), and by 21% in the changes between them, which met our mark. The first figure is 42% in RPBE, 52% in BEEF-vdW and 23% in r²SCAN+rVV10. For the face's state against the deepest, beside the enthalpy of segregation, in 15 cases (C, S, Si and H), rev-vdW-DF2 was off by a mean 0.29 eV (23% of their mean size), and by 56% in the changes between them, which missed our mark. The first figure is 25% in RPBE, 25% in BEEF-vdW and 30% in r²SCAN+rVV10. Those on a lattice site were off by 0.70 eV (50%) and 0.75 eV (79%), against measurements that we had marked beforehand as weak.", "For the barriers against measured ones, most of which are of diffusion in the bulk and were set beside the inner hop's, in 15 cases (C, H, N and O), rev-vdW-DF2 was off by a mean 0.24 eV (18% of their mean size), and by 34% in the changes between them, which missed our mark. The first figure is 17% in RPBE, 19% in BEEF-vdW and 19% in r²SCAN+rVV10.", "In random samples, the differences between a case's states and tops moved by a mean 0.01 eV (1% of their mean size) and at most 0.10 eV, in 174 cases, with two more k-points each way in rev-vdW-DF2. Lone atoms' formation energies then moved by a mean 0.01 eV (1% of their mean size) and at most 0.14 eV, in 171 cases. The Bader charges' grid wasn't tested.", "Our DFT code, a second code with its own datasets, differed on the energies between states and tops by a mean 0.02 eV (1% of their mean size) and at most 0.14 eV, in 122 cases, and in r²SCAN+rVV10 by a mean 0.02 eV (1% of their mean size) and at most 0.15 eV, in 122 cases. It didn't repeat the formation energies.", "On lattice sites, a larger slab moved those differences in rev-vdW-DF2 by a mean 0.11 eV (13% of their mean size) and at most 0.53 eV, in 18 cases, and the formation energies by a mean 0.09 eV (5% of their mean size) and at most 0.59 eV, in 20 cases.", "Between the atoms, a larger slab moved those differences in rev-vdW-DF2 by a mean 0.08 eV (4% of their mean size) and at most 0.37 eV, in 9 cases, and the formation energies by a mean 0.05 eV (4% of their mean size) and at most 0.20 eV, in 9 cases.", "With three times the starts, on the same potential, 1 of 119 states and 1 of 15 tops were new or over 0.05 eV lower."], "states": {"on the face": {"mean_formation_energy_eV": {"from": "½ H2, in the gas", "rev-vdW-DF2": -0.55, "RPBE": -0.41, "BEEF-vdW": -0.36, "r²SCAN+rVV10": -0.64, "range": "0.28 eV, 57% of their mean size", "signs": "agree"}, "in_rev-vdW-DF2": {"depth_Å": -1.37, "height_over_the_clean_face's_outermost_atoms_Å": 1.1, "nearest_neighbours_Å": {"Ru": [1.89, 1.89, 1.89]}, "nearest_other_guest_Å": 2.71, "bader_charge_e": -0.21, "largest_move_of_a_film_atom_Å": 0.04, "strain_energy_of_the_film_without_its_guests_on_the_structures_mesh_eV": 0.12, "wavenumbers_cm-1": "837 840 1140", "it_and_its_neighbours_Å": "H 0.00 0.00 1.10; Ru 1.35 0.78 0.04; Ru 0.00 -1.56 0.04; Ru -1.36 0.78 0.04; H 4.06 -2.35 1.10; H 2.71 0.00 1.10; H 1.36 -2.35 1.10; H 0.00 -4.69 1.10; H -2.71 0.00 1.10; H -1.35 -2.35 1.10; H -1.35 2.35 1.10; H 1.35 2.35 1.10"}}, "shallow": {"energy_over_that_on_the_face_eV": {"rev-vdW-DF2": 0.89, "RPBE": 0.82, "BEEF-vdW": 0.83, "r²SCAN+rVV10": 0.92, "range": "0.10 eV, 12% of their mean size", "signs": "agree"}, "in_rev-vdW-DF2": {"depth_Å": 0.48, "height_over_the_clean_face's_outermost_atoms_Å": -0.77, "nearest_neighbours_Å": {"Ru": [1.83, 1.83, 1.83, 2.06, 2.06, 2.06]}, "nearest_other_guest_Å": 3.3, "bader_charge_e": -0.16, "largest_move_of_a_film_atom_Å": 0.09, "strain_energy_of_the_film_without_its_guests_on_the_structures_mesh_eV": 0.27, "wavenumbers_cm-1": "737 1051 1055", "it_and_its_neighbours_Å": "H 0.00 0.00 -0.77; Ru 0.00 -1.64 0.06; Ru 1.42 0.82 0.06; Ru -1.42 0.82 0.06; Ru 1.37 -0.79 -2.09; Ru 0.00 1.59 -2.08; Ru -1.37 -0.79 -2.08; H 4.06 -2.35 1.09; H 2.70 -0.01 1.13; H 1.35 -2.33 1.13; H 4.06 2.35 1.10; H -2.70 -0.01 1.13; H -1.35 -2.33 1.13; H -1.34 2.34 1.13; H 1.34 2.34 1.13"}}, "deep": {"energy_over_that_on_the_face_eV": {"rev-vdW-DF2": 0.86, "RPBE": 0.8, "BEEF-vdW": 0.8, "r²SCAN+rVV10": 0.88, "range": "0.08 eV, 10% of their mean size", "signs": "agree"}, "in_rev-vdW-DF2": {"depth_Å": 2.88, "height_over_the_clean_face's_outermost_atoms_Å": -3.14, "nearest_neighbours_Å": {"Ru": [1.92, 1.92, 1.92, 1.95, 1.96, 1.96]}, "nearest_other_guest_Å": 4.26, "bader_charge_e": -0.18, "largest_move_of_a_film_atom_Å": 0.06, "strain_energy_of_the_film_without_its_guests_on_the_structures_mesh_eV": 0.24, "wavenumbers_cm-1": "872 945 946", "it_and_its_neighbours_Å": "H 0.00 0.00 -3.14; Ru 0.00 -1.59 -4.21; Ru 1.38 0.80 -4.21; Ru -1.38 0.80 -4.21; Ru 1.39 -0.80 -2.02; Ru -1.39 -0.80 -2.02; Ru 0.00 1.60 -2.02; H 0.00 -4.69 1.09; H -1.37 -2.35 1.12; H 1.35 2.36 1.12; H 0.00 0.00 1.12; H 1.37 -2.35 1.12; H -1.35 2.36 1.12; H 2.72 -0.01 1.12; H -2.72 -0.01 1.12"}}}, "barriers": {"rates": "By transition-state theory for one atom, at kT/h over the highest in free energy of the top and the two states, with no tunnelling or count of equivalent paths. Only that atom vibrates, harmonically and as in rev-vdW-DF2, with modes under 50 cm⁻¹ raised to that. At a top it has the two modes across its own motion.", "°C": [200, 300, 400], "from the face to the shallow state": {"route": "PET-MAD's route has 1 saddle. DFT tried the tops of 2 routes.", "inward": {"barrier_eV": {"rev-vdW-DF2": 0.97, "RPBE": 0.88, "BEEF-vdW": 0.9, "r²SCAN+rVV10": 0.98, "range": "0.10 eV, 11% of their mean size"}, "rev-vdW-DF2_zero_point_change_to_the_top_eV": 0.02, "rev-vdW-DF2_prefactor_at_300_°C_per_s": "9.0e+12", "log10_rate_constant_per_s": {"rev-vdW-DF2": [2.4, 4.3, 5.6], "RPBE": [3.3, 5.0, 6.2], "BEEF-vdW": [3.0, 4.8, 6.0], "r²SCAN+rVV10": [2.2, 4.1, 5.4], "range": [1.1, 0.9, 0.8]}}, "outward": {"barrier_eV": {"rev-vdW-DF2": 0.07, "RPBE": 0.06, "BEEF-vdW": 0.08, "r²SCAN+rVV10": 0.07, "range": "0.02 eV, of values near zero"}, "rev-vdW-DF2_zero_point_change_to_the_top_eV": 0.02, "rev-vdW-DF2_prefactor_at_300_°C_per_s": "9.0e+12", "log10_rate_constant_per_s": {"rev-vdW-DF2": [11.9, 12.1, 12.3], "RPBE": [12.0, 12.2, 12.3], "BEEF-vdW": [11.9, 12.1, 12.2], "r²SCAN+rVV10": [12.0, 12.2, 12.3], "range": [0.1, 0.1, 0.1]}}, "top_in_rev-vdW-DF2": {"depth_Å": -0.08, "height_over_the_clean_face's_outermost_atoms_Å": -0.24, "nearest_neighbours_Å": {"Ru": [1.72, 1.72, 1.72]}, "nearest_other_guest_Å": 3.04, "bader_charge_e": -0.21, "largest_move_of_a_film_atom_Å": 0.14, "strain_energy_of_the_film_without_its_guests_on_the_structures_mesh_eV": 0.38, "wavenumbers_cm-1": "1591 1593", "it_and_its_neighbours_Å": "H 0.00 0.00 -0.24; Ru -1.46 0.85 0.06; Ru 0.00 -1.69 0.06; Ru 1.47 0.85 0.06; H -4.06 -2.35 1.09; H 2.71 -0.01 1.14; H 1.37 -2.34 1.14; H 4.06 2.35 1.07; H -2.71 -0.01 1.14; H -1.37 -2.34 1.14; H -1.34 2.35 1.14; H 1.34 2.35 1.14"}, "minima_on_its_two_sides_in_rev-vdW-DF2": {"outer": {"is": "on the face", "depth_Å": -1.37, "eV_against_the_top_on_the_structures_mesh": -0.89}, "inner": {"is": "shallow", "depth_Å": 0.48, "eV_against_the_top_on_the_structures_mesh": -0.06}}}, "from the shallow state to the deep state": {"route": "PET-MAD's route has 6 saddles, of which DFT tried the highest 4. DFT tried the tops of 3 routes.", "inward": {"no_single_barrier_or_rate": "In rev-vdW-DF2 on the structures' mesh, the route passes a minimum 0.83 eV under this state, at a depth of -1.4 Å, from which it has to climb 1.44 eV. That minimum would hold the atom, and the top's height wouldn't give the time that this way takes.", "top_over_this_state_eV": {"rev-vdW-DF2": 0.63, "RPBE": 0.64, "BEEF-vdW": 0.62, "r²SCAN+rVV10": 0.67, "range": "0.05 eV, 8% of their mean size"}}, "outward": {"no_single_barrier_or_rate": "In rev-vdW-DF2 on the structures' mesh, the route passes a minimum 0.81 eV under this state, at a depth of -1.4 Å, from which it has to climb 0.89 eV. That minimum would hold the atom, and the top's height wouldn't give the time that this way takes.", "top_over_this_state_eV": {"rev-vdW-DF2": 0.67, "RPBE": 0.65, "BEEF-vdW": 0.65, "r²SCAN+rVV10": 0.71, "range": "0.06 eV, 9% of their mean size"}}, "top_in_rev-vdW-DF2": {"depth_Å": 1.73, "height_over_the_clean_face's_outermost_atoms_Å": -1.99, "nearest_neighbours_Å": {"Ru": [1.68, 1.68, 1.68]}, "nearest_other_guest_Å": 3.1, "bader_charge_e": -0.17, "largest_move_of_a_film_atom_Å": 0.11, "strain_energy_of_the_film_without_its_guests_on_the_structures_mesh_eV": 0.48, "wavenumbers_cm-1": "1754 1758", "it_and_its_neighbours_Å": "H 0.00 0.00 -1.99; Ru 0.00 1.67 -2.05; Ru 1.45 -0.84 -2.05; Ru -1.45 -0.84 -2.05; H 0.00 -4.69 1.09; H -1.34 -2.34 1.11; H 1.36 2.34 1.11; H 0.00 0.00 1.10; H 1.34 -2.34 1.11; H -1.36 2.34 1.11; H 2.70 0.01 1.11; H -2.70 0.01 1.11"}, "minima_on_its_two_sides_in_rev-vdW-DF2": {"outer": {"is": "shallow", "depth_Å": 0.73, "eV_against_the_top_on_the_structures_mesh": -0.5}, "inner": {"is": "deep", "depth_Å": 2.88, "eV_against_the_top_on_the_structures_mesh": -0.64}}}}, "run_times": ["rev-vdW-DF2 single points on a crystal at several volumes in VASP (2 atoms): 370 s on 16 vCPUs (AMD EPYC).", "RPBE single points on a crystal at several volumes in VASP (2 atoms): 45 s on 16 vCPUs (AMD EPYC).", "BEEF-vdW single points on a crystal at several volumes in VASP (2 atoms): 384 s on 16 vCPUs (AMD EPYC).", "r²SCAN+rVV10 single points on a crystal at several volumes in VASP (2 atoms): 132 s on 16 vCPUs (AMD EPYC).", "a search with the learned potential PET-MAD, 9 runs (54 to 63 atoms): 10 to 2,542 s each on 16 vCPUs (AMD EPYC, Intel Xeon).", "rev-vdW-DF2 relaxation of a slab in VASP, with the learned potential PET-MAD choosing the steps, 17 runs (54 to 63 atoms): 559 to 1,561 s each on 16 vCPUs (AMD EPYC, Intel Xeon).", "rev-vdW-DF2 single point on a slab in VASP, with Bader's charges by critic2, 10 runs (54 to 63 atoms): 633 to 1,369 s each on 16 vCPUs (AMD EPYC, Intel Xeon).", "RPBE, BEEF-vdW and r²SCAN+rVV10 single points on a slab in VASP, 6 runs (54 to 63 atoms): 3,476 to 4,042 s each on 16 vCPUs (AMD EPYC, Intel Xeon).", "rev-vdW-DF2 test for spin in VASP (54 atoms): 2,623 s on 16 vCPUs (AMD EPYC).", "rev-vdW-DF2 test for spin, force constants of a guest, and single point without it in VASP, 6 runs (63 atoms): 2,163 to 4,226 s each on 16 vCPUs (AMD EPYC, Intel Xeon).", "rev-vdW-DF2 search for a saddle in VASP, with the learned potential PET-MAD choosing the steps, 8 runs (63 atoms): 1,045 to 2,755 s each on 16 vCPUs (AMD EPYC, Intel Xeon).", "rev-vdW-DF2 relaxations from a saddle's two sides in VASP, with the learned potential PET-MAD choosing the steps, 2 runs (63 atoms): 3,107 to 13,165 s each on 16 vCPUs (AMD EPYC, Intel Xeon).", "rev-vdW-DF2 relaxation of a molecule, and its single points in four functionals, in VASP (2 atoms): 132 s on 16 vCPUs (AMD EPYC)."]}